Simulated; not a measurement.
{"formula": "SiSF2", "space_group": "Pnna", "property": "orbital make-up of the electronic states", "method": {"name": "r²SCAN+rVV10, with Löwdin's projections of the states", "program": "our DFT code", "known_error": "In our tests on 61 crystals, our DFT code and VASP agreed within 0.05 eV on a centre and 1 point on a share nine times in ten, but another choice of orbitals often changes a share by 10 to 60% of itself, and typically moves a centre by 0.1 eV, or by 0.3 for an early metal's d and 0.7 for a metal's p."}, "notes": ["Our DFT code projects the states on free atoms' orbitals, made orthogonal by Löwdin's method, and our own script averages over energy, so counts and shares are approximate.", "A shell's centre is the mean energy of the middle 80% of its filled states, over all its element's atoms, and its marks are the means around their 10% and 90% points. Its count includes its share of the bonds, so a formally empty shell has one too.", "What a shell has below the lowest energy that is counted, as in the 2s bands of N, O and F, is left out, so its count can be short.", "Energies are from the valence-band top, and states are counted down to −12 eV. A shell may have gaps between its marks, so its centre is a mean and needn't be a level. Weight in a distant band can pull a mark far out, and the centre too.", "The shares of the highest filled and the lowest empty state are means over any states that are degenerate with them. Those within 0.3 eV can differ, since a flatter band nearby can outweigh that state.", "The rest of the states lies in shells that aren't named, such as most elements' outer s, or in no orbital, as between the atoms.", "The remaining notes are on the crystal's structure and ground state.", "The gap of a halide in r²SCAN+rVV10 is typically 25 to 35% too narrow, by our tests."], "values": {"filled_shells": {"Si 3p": {"electrons_per_atom": 1.0, "centre_eV": -4.85, "lower_mark_eV": -6.7, "upper_mark_eV": -1.6}, "S 3p": {"electrons_per_atom": 4.5, "centre_eV": -2.01, "lower_mark_eV": -5.2, "upper_mark_eV": -0.3}, "F 2p": {"electrons_per_atom": 5.6, "centre_eV": -5.09, "lower_mark_eV": -7.1, "upper_mark_eV": -3.5}}, "shares_within_0.3_eV_of_the_valence_band_top_percent": {"S 3p": 93, "F 2p": 3, "Si 3p": 3, "the rest": 2}, "shares_within_0.3_eV_of_the_conduction_band_bottom_percent": {"Si 3p": 57, "F 2p": 8, "S 3p": 6, "the rest": 29}, "shares_of_the_highest_filled_state_percent": {"S 3p": 95, "Si 3p": 2, "F 2p": 2, "the rest": 1}, "shares_of_the_lowest_empty_state_percent": {"Si 3p": 60, "F 2p": 9, "S 3p": 6, "the rest": 25}}, "structure": {"cell": {"a": 5.576, "b": 4.637, "c": 11.342}, "sites": [["Si", "4c", 0.25, 0, 0.151], ["S", "4d", 0.0044, 0.25, 0.25], ["F", "8e", 0.0916, 0.7005, 0.4297]], "relaxed_in": "r²SCAN+rVV10", "starting_structure": "a calculated one from the Alexandria database"}, "ground_state": {"method": "r²SCAN+rVV10", "program": "our DFT code", "energy_above_hull_meV_per_atom": 44, "magnetic_order": "none"}, "run_times": {"this_property": ["Our DFT code, r²SCAN+rVV10 single point with density of states (16 atoms, 90 k-points, 600-point k-mesh for the density of states): 18 s on 16 vCPUs (AMD EPYC)."]}}